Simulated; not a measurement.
{"formula": "La(CN2)Cl", "space_group": "P2_1/m", "property": "point defect", "of": {"defect": "interstitial La"}, "method": {"name": "DD-RSH-CAM supercell at one k-point, with the atoms held where r²SCAN left them after a search in PBEsol, and corrected for its size", "program": "VASP 6.6.1, with our DFT code for the band gap and the permittivities, and pydefect 0.10.1 for the correction"}, "notes": ["Charges from +3 to −3 were calculated, in a supercell of 60 atoms whose images lie 9.7 Å apart. There, at one mean-value k-point, away from Γ, VASP relaxed 18 defect structures with PBEsol, and then, with r²SCAN, the best at each charge that the defect held. A relaxation stops, often at its first step in the second functional, once it is predicted to gain under 4 meV more in the first or 8 meV in the second, and that gain is counted. One that runs out of steps may have up to 50 meV left. The size correction (after Kumagai and Oba) uses a static permittivity of 11.7 to 17.7 by axis.", "Each charge's spin was chosen at a k-point that splits degenerate levels, and in PBEsol unless another came close there, so a higher one may be the true one. Only its likeliest places were calculated, so a lower one may have been missed. Only the nearest neighbours are listed, so longer bonds may be left out.", "The remaining notes are on the crystal's structure and ground state.", "The gap in r²SCAN is typically 20 to 30% too narrow, by our tests."], "caution": "Some of these results are doubtful; see the notes after them.", "values": {"host_band_gap_eV": 5.56, "stable_charges": null, "transition_levels": [{"charges": "+3/+2", "above_valence_band_eV": 3.5, "below_conduction_band_eV": 2.06}, {"charges": "+2/0", "above_valence_band_eV": null, "below_conduction_band_eV": null}, {"charges": "0/-2", "above_valence_band_eV": null, "below_conduction_band_eV": null}, {"charges": "-2/-3", "above_valence_band_eV": null, "below_conduction_band_eV": null}]}, "structure": {"cell": {"a": 5.338, "b": 4.035, "c": 7.589, "beta": 100.43}, "sites": [["La", "2e", 0.1781, 0.25, 0.236], ["C", "2e", 0.3466, 0.25, 0.8588], ["N", "2e", 0.1225, 0.25, 0.881], ["N", "2e", 0.5676, 0.25, 0.841], ["Cl", "2e", 0.7445, 0.25, 0.4567]], "relaxed_in": "r²SCAN", "starting_structure": "a measured one from the Crystallography Open Database"}, "ground_state": {"method": "r²SCAN", "program": "our DFT code", "energy_above_hull_meV_per_atom": 0, "magnetic_order": "none"}, "notes_on_the_results": {"notes": ["VASP then ran DD-RSH-CAM on seven of the defect's structures and on the perfect cell, with the atoms held. Those are the states that were stable in r²SCAN or might become so, with any other spin that lay lowest in PBEsol but that neither of the two could hold, and the hybrid hasn't tested any other charge. The valence-band top is the perfect cell's highest level, moved by r²SCAN's step from its k-point to the true top, and the gap of 5.6 eV is DD-RSH-CAM's by our DFT code. DD-RSH-CAM's share of exact exchange falls from 100% at short range to 23% at long range, which is the inverse of the crystal's electronic permittivity, and is half way between at 0.4 Å.", "The study in r²SCAN has these doubts. At a charge of −2 the electron settles on La, whose empty 4f levels r²SCAN puts too low, so that charge's energy and levels aren't settled. The closed shell at a charge of +1 came out unstable beside a stable open one, from whose structure it wasn't started. So a lower form or spin of it may have been missed, and its energy and levels aren't settled. Whether a charge more negative than 0 is stable isn't known, since that turns on an energy that this method can't give. The hybrid ran only on its structures, so a level beside a charge of +1 and −2 isn't settled here either.", "At a charge of −1 it was run only without spin, between two states that have spin. So a lower state there may have been missed, and the level that skips it isn't settled.", "As the Fermi level rises through the gap, the defect's charge seems to go from +3 to +2, then 0, then −2, then −3. (+3/+2) lies 3.50 eV above the valence-band top and 2.06 eV below the conduction-band bottom. (+2/0) isn't settled, and came out 3.79 eV above the valence-band top and 1.77 eV below the conduction-band bottom. It takes more than one electron at once (negative U), and there the charge +1 lies 0.25 eV higher. (0/−2) isn't settled, and came out 4.88 eV above the valence-band top and 0.67 eV below the conduction-band bottom. It takes more than one electron at once (negative U), and there the charge −1 lies 0.21 eV higher. (−2/−3) isn't settled, and came out 5.45 eV above the valence-band top and 0.11 eV below the conduction-band bottom.", "Counting from the valence-band top, the study from r²SCAN's energies, in HSE06's gap of 4.7 eV, has (+3/+2) at 2.90 eV; (+2/0) at 3.10 eV; (0/−2) at 4.10 eV; (−2/−3) at 4.51 eV. That puts (+3/+2) 1.76 eV, (+2/0) 1.56 eV, (0/−2) 0.56 eV and (−2/−3) 0.15 eV below HSE06's conduction-band bottom. Not all of that study's levels are settled.", "At a charge of +3, it has 3 N at 2.52 to 2.69 Å, 4 Cl at 2.61 to 3.08 Å and 1 C at 2.85 Å, and one La atom has moved 1.2 Å away from it. At a charge of +2, with one unpaired electron and 76% of the atoms' spin on two La, it has 3 N at 2.61 to 2.81 Å, 4 Cl at 2.64 to 3.23 Å, 1 C at 2.92 Å and 1 La at 3.11 Å, and one La atom has moved 1.2 Å away from it. At a charge of 0, with one unpaired electron and 55% of the atoms' spin on one La, it has 4 N at 2.36 to 2.70 Å, 2 C at 2.63 to 2.68 Å and 1 Cl at 2.75 Å, and one La atom has moved 1.3 Å away from it. At a charge of −2, with one unpaired electron and 56% of the atoms' spin on one La, it has 4 N at 2.40 to 2.73 Å, 3 C at 2.50 to 2.68 Å and 1 Cl at 2.79 Å, and one La atom has moved 1.1 Å away from it. At a charge of −3, it has 5 N at 2.35 to 2.59 Å, 3 C at 2.45 to 2.75 Å and 1 Cl at 2.76 Å, and 2 C atoms have moved 0.6 to 0.8 Å away from it.", "At a charge of −3, DD-RSH-CAM leaves a force of 1.0 eV/Å, net of any in the perfect cell, on an atom, so that state might gain up to some tenths of an eV by relaxing.", "Where La has a partly filled d or f shell, its levels are less sure, since its structures and spins come from semilocal functionals, and a hybrid too can misplace such a shell. Much of the conduction-band bottom lies on La, whose 4f levels r²SCAN misplaces, so the defect's levels are less sure than usual. That near the conduction-band bottom, and at so high a charge, (−2/−3) may not lie in the gap at all, given the error of the correction for the cell's size."], "on_the_method": {"known_error": "This sort of defect wasn't checked systematically, but donors' levels deeper than 0.1 eV were 0.4 eV from measured ones on average, and anion vacancies' 0.2 eV."}}, "run_times": {"this_property": ["Our DFT code, r²SCAN DFPT permittivity and Born charges with their ground state (10 atoms, 60 k-points, further k-points of its own for the field's response): 17 s on 16 vCPUs (AMD EPYC).", "Our DFT code, RPA@r²SCAN dielectric matrix at one q-point with its ground state (10 atoms, 4 k-points, 671 empty bands, 150 eV screening cutoff): 20 s on 16 vCPUs (Intel Xeon).", "Our DFT code, DD-RSH-CAM single point (10 atoms, 36 k-points): 46 s on 16 vCPUs (Intel Xeon).", "Our DFT code, DD-RSH-CAM's screened stand-in single point with band energies (10 atoms, 36 k-points, bands at 3 k-points): 41 s on 16 vCPUs (Intel Xeon).", "Our DFT code, r²SCAN single point (10 atoms, 60 k-points): 7 s on 4 vCPUs (Intel Xeon 6975P-C).", "Our DFT code, HSE06 single point with band energies (10 atoms, 36 k-points, bands at 3 k-points): 48 s on 16 vCPUs (Intel Xeon).", "Our DFT code, r²SCAN single point with band energies (10 atoms, 120 k-points, bands at 4 k-points): 4 s on 4 vCPUs (AMD EPYC).", "Our DFT code, r²SCAN DFPT Γ-point phonons, permittivity and Born charges with their ground state (10 atoms, 60 k-points, further k-points of its own for the field's response): 21 s on 16 vCPUs (AMD EPYC).", "pydefect, finite-size charge corrections, 32 runs: 2 to 4 s each on 4 vCPUs, summing to 84 s.", "Its runs, timed or not, include those on the perfect crystal, and the semilocal search for the defect's structures."]}}